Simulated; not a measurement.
{"material": "amorphous Y₀.₉Si₀.₁O₁.₅₅ on 4H-SiC", "family": "amorphous insulators on GaN and silicon carbide", "design": {"channel": "4H-SiC", "host": "Y", "guest": "Si", "share": 0.1, "nitrogen": 0}, "what": "one cell of amorphous Y₀.₉Si₀.₁O₁.₅₅", "formula": "Y36O62Si4", "method": "Quenched from the melt with the learned potential PET-MAD, which also gave the vibrations, and relaxed with its cell in r²SCAN (our DFT code). The gap with vibrations is from one snapshot, so its difference from the gap at rest is noisy. A gap is at Γ. It passes over one filled level for every 20 anions, and up to as many empty ones that are spread over fewer than ten atoms. The optical permittivity is from r²SCAN in VASP.", "check_against_measurements": {"summary": "Barriers for holes were compared with 18 photoemission values from three groups, mostly of simple oxides on GaN. A change of insulator within one group's values was 0.63 eV off, against 1.03 eV for predicting no change, but among the metal oxides alone it was hardly better than predicting no change. Barriers for electrons failed the same check (1.6 eV off, no better than no change), and oxynitrides, the interface's own dipole and the other properties are unchecked.", "properties": {"barrier for holes": {"bar": "missed, with an error in a change of 0.63 eV, where 0.5 was allowed and predicting no change gives 1.03", "least_change_taken_as_resolved": "0.65 eV"}}, "failed": {"barrier for electrons": "an error in a change of 1.63 eV, against a bar of 0.50 and 1.60 for predicting no change"}}, "known_limit": "Against 12 measured cases on GaN and SiC, ten of this method's conduction edges were within about 0.8 eV, as often high as low. MgO's was about 3 eV too low, and that of an oxide of Al and Ti 1.5 eV too high. So a change in the barrier for electrons between insulators was no better than predicting none.", "caveats": ["By our own rule, a cell is partly crystallised if its cations' strongest Bragg peak is over half a perfect crystal's. Glassy ones have 0.15 to 0.4 of it, and some lie between.", "The hybrid's gaps of these glasses can miss those of real films by about 2 eV either way. Silica's is 9.9 eV against a measured 8.9 (Afanas'ev and Stesmans, 2000), and MgO's barriers on GaN are 2.3 eV for holes and 0.1 for electrons, against a measured 1.2 and 2.8 (Supardan and colleagues, 2019)."], "quench_ps": 13.8, "partly_crystallised": false, "density_g_cm3": 4.863, "optical_permittivity_zz": 3.679, "gap_ev": {"r2scan": 4.397, "hse06": 5.388, "dielectric_dependent_pbe0": 6.324, "dielectric_dependent_pbe0_with_vibrations": 6.111}, "cations": {"Si": {"anions_around": 4.0, "median_bond_angstrom": 1.641}, "Y": {"anions_around": 6.361, "median_bond_angstrom": 2.289}}, "largest_force_left_ev_angstrom": 0.036, "structure_from_learned_potential": {"lattice_angstrom": [[11.446, 0.0, 0.0], [0.0, 11.446, 0.0], [0.0, 0.0, 11.446]], "sites_fractional": [["Si", 0.6254, 0.5354, 0.3812], ["O", 0.0098, 0.511, 0.5971], ["Y", 0.2087, 0.7938, 0.8266], ["Y", 0.989, 0.33, 0.5143], ["Y", 0.4516, 0.5933, 0.8987], ["O", 0.2185, 0.0503, 0.1042], ["O", 0.5081, 0.5823, 0.3086], ["Y", 0.6415, 0.449, 0.6799], ["O", 0.5426, 0.3022, 0.089], ["O", 0.7326, 0.6033, 0.3118], ["O", 0.0301, 0.5346, 0.9679], ["Y", 0.1611, 0.2897, 0.2442], ["O", 0.5956, 0.9965, 0.041], ["O", 0.6462, 0.5674, 0.0167], ["O", 0.1866, 0.1336, 0.3506], ["Y", 0.9631, 0.5312, 0.7875], ["Y", 0.4901, 0.9054, 0.8886], ["Y", 0.2559, 0.858, 0.1234], ["Si", 0.0431, 0.6427, 0.5557], ["Y", 0.7414, 0.0602, 0.9284], ["O", 0.8905, 0.7051, 0.8434], ["Y", 0.8373, 0.211, 0.1915], ["O", 0.1684, 0.3136, 0.5828], ["O", 0.792, 0.4429, 0.8082], ["Y", 0.6049, 0.6867, 0.1567], ["O", 0.4829, 0.9646, 0.7046], ["O", 0.5233, 0.3226, 0.5859], ["O", 0.2741, 0.4646, 0.2788], ["Y", 0.6849, 0.3881, 0.9774], ["Y", 0.5063, 0.1247, 0.1484], ["O", 0.5077, 0.7558, 0.0069], ["Y", 0.2435, 0.9222, 0.5416], ["Y", 0.0544, 0.7768, 0.3197], ["Y", 0.767, 0.7657, 0.4443], ["O", 0.0964, 0.9207, 0.4369], ["Y", 0.4506, 0.4073, 0.223], ["O", 0.6263, 0.398, 0.3452], ["Y", 0.6798, 0.9655, 0.6601], ["Y", 0.9426, 0.0284, 0.4596], ["O", 0.3313, 0.2346, 0.7511], ["Y", 0.8468, 0.2373, 0.751], ["O", 0.3876, 0.0048, 0.2747], ["O", 0.3836, 0.229, 0.2877], ["Y", 0.8983, 0.5085, 0.2613], ["O", 0.5972, 0.6264, 0.7616], ["O", 0.5359, 0.4015, 0.8488], ["O", 0.937, 0.6792, 0.4647], ["O", 0.1537, 0.6663, 0.4718], ["Y", 0.9611, 0.8871, 0.747], ["Y", 0.5138, 0.9346, 0.4187], ["O", 0.8104, 0.2404, 0.9528], ["O", 0.8505, 0.9091, 0.584], ["O", 0.8423, 0.3947, 0.1261], ["O", 0.0498, 0.8682, 0.9155], ["O", 0.6865, 0.8878, 0.8359], ["Y", 0.3666, 0.3365, 0.9312], ["O", 0.85, 0.0428, 0.0901], ["O", 0.3817, 0.8045, 0.4807], ["O", 0.018, 0.6278, 0.1932], ["Y", 0.32, 0.624, 0.3924], ["Y", 0.0286, 0.0291, 0.0317], ["O", 0.6673, 0.1398, 0.7578], ["O", 0.0637, 0.8696, 0.1484], ["O", 0.0647, 0.713, 0.6802], ["O", 0.9765, 0.1554, 0.6082], ["O", 0.61, 0.0777, 0.5154], ["O", 0.3007, 0.9405, 0.9309], ["O", 0.1924, 0.3604, 0.0621], ["Y", 0.7436, 0.9311, 0.1929], ["O", 0.1593, 0.1357, 0.9102], ["Y", 0.3245, 0.4042, 0.6448], ["Si", 0.2694, 0.0749, 0.9748], ["O", 0.3928, 0.5019, 0.0623], ["Y", 0.2056, 0.5533, 0.1073], ["O", 0.389, 0.5612, 0.5592], ["Y", 0.4818, 0.1533, 0.6637], ["O", 0.639, 0.5759, 0.5151], ["O", 0.6202, 0.8263, 0.5436], ["O", 0.3627, 0.075, 0.4867], ["Y", 0.6799, 0.2399, 0.4504], ["O", 0.0156, 0.3232, 0.7998], ["O", 0.7786, 0.7681, 0.082], ["Y", 0.7132, 0.707, 0.8963], ["O", 0.8634, 0.1924, 0.3846], ["O", 0.0187, 0.3845, 0.3341], ["O", 0.3915, 0.1438, 0.9787], ["O", 0.1519, 0.9552, 0.7023], ["Y", 0.4877, 0.7104, 0.6236], ["O", 0.0183, 0.2059, 0.1339], ["O", 0.3871, 0.7499, 0.7863], ["Si", 0.3244, 0.1126, 0.3513], ["O", 0.868, 0.8879, 0.3345], ["O", 0.243, 0.7233, 0.2484], ["Y", 0.0091, 0.3404, 0.9924], ["O", 0.7881, 0.3323, 0.5844], ["O", 0.9065, 0.0497, 0.8298], ["O", 0.6659, 0.1161, 0.2571], ["Y", 0.9795, 0.7259, 0.0263], ["O", 0.3079, 0.4823, 0.818], ["O", 0.2164, 0.7123, 0.9992], ["Y", 0.1379, 0.1788, 0.7199], ["O", 0.6195, 0.8289, 0.2971]]}, "structure_after_r2scan": {"lattice_angstrom": [[11.246, 0.039, -0.146], [0.039, 11.516, -0.382], [-0.146, -0.382, 11.365]], "sites_fractional": [["Si", 0.6322, 0.5358, 0.3812], ["O", 0.9999, 0.5158, 0.5981], ["Y", 0.1997, 0.7831, 0.8295], ["Y", 0.9791, 0.3268, 0.512], ["Y", 0.447, 0.5962, 0.9011], ["O", 0.2477, 0.0642, 0.1075], ["O", 0.5102, 0.5808, 0.3112], ["Y", 0.6362, 0.447, 0.6763], ["O", 0.5316, 0.2965, 0.0785], ["O", 0.7323, 0.6066, 0.3107], ["O", 0.0335, 0.5223, 0.974], ["Y", 0.1674, 0.2919, 0.2503], ["O", 0.5935, 0.9945, 0.0412], ["O", 0.6366, 0.578, 0.0088], ["O", 0.177, 0.1297, 0.3463], ["Y", 0.9616, 0.514, 0.7926], ["Y", 0.4782, 0.9123, 0.8803], ["Y", 0.2883, 0.8511, 0.1245], ["Si", 0.0405, 0.6397, 0.5509], ["Y", 0.7358, 0.0635, 0.9321], ["O", 0.8959, 0.6851, 0.851], ["Y", 0.8382, 0.2238, 0.1957], ["O", 0.1624, 0.3156, 0.5811], ["O", 0.7864, 0.4332, 0.8128], ["Y", 0.5924, 0.6898, 0.1597], ["O", 0.4579, 0.9646, 0.6896], ["O", 0.5165, 0.3169, 0.5792], ["O", 0.2753, 0.4618, 0.2801], ["Y", 0.6837, 0.393, 0.9762], ["Y", 0.4924, 0.1222, 0.1435], ["O", 0.4664, 0.7713, 0.035], ["Y", 0.2701, 0.9276, 0.5714], ["Y", 0.0762, 0.78, 0.322], ["Y", 0.7766, 0.7795, 0.4336], ["O", 0.1177, 0.9183, 0.4554], ["Y", 0.4509, 0.4049, 0.2226], ["O", 0.6336, 0.3971, 0.3412], ["Y", 0.6948, 0.9704, 0.6637], ["Y", 0.9614, 0.0306, 0.4499], ["O", 0.3273, 0.2431, 0.7491], ["Y", 0.8366, 0.232, 0.7474], ["O", 0.3876, 0.9959, 0.2771], ["O", 0.3786, 0.2229, 0.2944], ["Y", 0.9072, 0.5215, 0.2686], ["O", 0.594, 0.6224, 0.767], ["O", 0.5315, 0.4019, 0.8439], ["O", 0.9381, 0.675, 0.4526], ["O", 0.1532, 0.6467, 0.4672], ["Y", 0.9777, 0.9053, 0.7286], ["Y", 0.5124, 0.9295, 0.4267], ["O", 0.8141, 0.2388, 0.9536], ["O", 0.8591, 0.9135, 0.5671], ["O", 0.8403, 0.4019, 0.1287], ["O", 0.0341, 0.8779, 0.9139], ["O", 0.6671, 0.881, 0.8291], ["Y", 0.3705, 0.3348, 0.9301], ["O", 0.8536, 0.0457, 0.0909], ["O", 0.3862, 0.7971, 0.4843], ["O", 0.0259, 0.6323, 0.1925], ["Y", 0.3253, 0.6207, 0.398], ["Y", 0.0435, 0.0246, 0.0593], ["O", 0.6477, 0.1438, 0.7705], ["O", 0.0875, 0.8729, 0.1556], ["O", 0.0681, 0.7258, 0.6706], ["O", 0.9751, 0.1551, 0.6078], ["O", 0.6162, 0.0741, 0.5199], ["O", 0.2859, 0.9329, 0.9308], ["O", 0.2017, 0.3539, 0.0651], ["Y", 0.7419, 0.9388, 0.1903], ["O", 0.15, 0.1335, 0.9153], ["Y", 0.323, 0.4059, 0.6435], ["Si", 0.2687, 0.073, 0.9679], ["O", 0.3991, 0.5067, 0.0668], ["Y", 0.2075, 0.5513, 0.1055], ["O", 0.3958, 0.5583, 0.5657], ["Y", 0.4815, 0.1561, 0.6661], ["O", 0.6451, 0.5723, 0.5193], ["O", 0.6285, 0.8257, 0.5457], ["O", 0.3598, 0.0769, 0.4882], ["Y", 0.6701, 0.2327, 0.4421], ["O", 0.0109, 0.3171, 0.8017], ["O", 0.7739, 0.7736, 0.0817], ["Y", 0.7187, 0.7108, 0.8966], ["O", 0.8659, 0.1901, 0.3838], ["O", 0.0118, 0.3836, 0.3352], ["O", 0.3976, 0.1283, 0.9487], ["O", 0.1545, 0.9748, 0.7128], ["Y", 0.5, 0.7111, 0.6268], ["O", 0.0211, 0.2088, 0.1391], ["O", 0.3847, 0.7525, 0.7866], ["Si", 0.3182, 0.1064, 0.352], ["O", 0.8825, 0.891, 0.3228], ["O", 0.2606, 0.719, 0.2458], ["Y", 0.0107, 0.3322, 0.996], ["O", 0.7814, 0.3259, 0.5852], ["O", 0.8581, 0.0396, 0.7881], ["O", 0.6589, 0.1302, 0.253], ["Y", 0.9894, 0.727, 0.027], ["O", 0.3008, 0.4852, 0.8229], ["O", 0.2016, 0.7079, 0.9958], ["Y", 0.1386, 0.1861, 0.7199], ["O", 0.625, 0.8375, 0.2973]]}, "run_times": ["r²SCAN and HSE06 on the channel's crystal in our DFT code (8 atoms): 8 s on 16 vCPUs (Intel Xeon).", "melt, quench and vibrations of the glass with PET-MAD, 6 runs (102 atoms): 940 to 2,115 s each on 4 vCPUs (AMD EPYC, Intel Xeon).", "r²SCAN relaxation of the glass in our DFT code, 6 runs (102 atoms): 167 to 469 s each on 16 vCPUs (AMD EPYC, Intel Xeon).", "levels of the glass in our DFT code, once with HSE06 and twice with dielectric-dependent PBE0, 6 runs (102 atoms): 212 to 444 s each on 16 vCPUs (AMD EPYC, Intel Xeon).", "melt and quench of the insulator on the channel with PET-MAD, 10 runs (277 atoms): 770 to 5,447 s each on 16 vCPUs (AMD EPYC, Intel Xeon).", "r²SCAN relaxation of the stack in our DFT code, 10 runs (373 atoms): 178 to 652 s each on 16 vCPUs (AMD EPYC, Intel Xeon)."]}